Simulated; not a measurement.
{"material": "amorphous AlN", "defect": "Y in place of Al", "method": "These results are calculated by density functional theory, in the hybrid HSE06 unless a key names another functional. The film is modelled by 6 periodic cells, with no surface, which were chosen from 12 for a low energy and a wide gap. First the learned potential PET-MAD-S 1.6 quenched them from the melt at about 100 K/ps, with springs to keep hot anions from pairing. r²SCAN then aged each by keeping whichever of over 100 local disturbances lowered it, and r²SCAN+rVV10 relaxed it to zero stress. Plain r²SCAN then relaxed its atoms once more. Each site is a random Al atom of a cell. The film only relaxes about the defect, and isn't melted or annealed with it, so an impurity that was there during growth may be bonded otherwise. Our plane-wave PAW DFT code relaxed each charge at fixed volume and spin, first in r²SCAN (500 eV) from distorted starts and from the neighbouring charges' structures, and then in HSE06 (450 eV) from the best of those, at the k-point (¼, ¼, ¼), with Γ too for the band edges. Spin–orbit coupling and zero-point motion are left out. Charged cells have Kumagai and Oba's correction, and vertical levels that of Gake et al., both in our own code, with the film's dielectric constants from perturbation theory in r²SCAN, at Γ in one to three of its cells.", "known_error": "In our tests, mostly on vacancies, H and main-group guests in oxides and nitrides, a site's thermodynamic level in HSE06 moved by 0.05 eV in VASP at the same structures (root mean square), by 0.2 in a cell four times as large, and by 0.2 with 60% more starts, which moved a mean of six sites by 0.1. Most hardly moved, and a few by 1 eV or more. Those starts moved HSE06's vertical levels by 0.4 eV, and formation energies in both HSE06 and r²SCAN by 0.2, apart from two sites in Si₃N₄. Where we compared them, HSE06's gaps of such cells lay from about 1.5 eV under measured ones (SiO₂ and AlN) to about 1 over (Nb₂O₅), so whether a level near an edge is in a real film's gap isn't settled.", "check_against_measurements": "We found no measured level of an identified defect in an amorphous nitride. In HSE06, eleven vertical levels in amorphous oxides were 0.9 eV from measured absorption, photoemission and detrapping energies (root mean square), which misses our bar of 0.6, though an absorption also has the attraction that these leave out. The error in a change was 1.2 eV, against 2.1 for predicting none. HSE06's thermodynamic levels in two silicate glasses failed against redox potentials in melts: under 80% of pairs were in order, and changes were worse than predicting none. A melt compensates each charge and these cells don't, and the errors follow the defect's charge, by about 1 eV for each unit.", "definitions": "A level is the Fermi level at which two relaxed charges are equal in energy, whatever barrier lies between them. A vertical level keeps the atoms of its first charge, and has no attraction between electron and hole. Each method's edges are its own highest filled and lowest empty levels of the same cell with nothing added. They can be tail states, and they and the film's own traps can lie on the miscoordinated atoms that a fast quench leaves. U is the level at which a charge gains an electron less that at which it loses one. It is given only at sites where every carrier is on or beside the defect, and the spin on the Y changes in both steps with no bond between anions made or broken, so its mean needn't be the difference of the mean levels. A carrier counts as spread if under about half of it lies in a sphere of 15 atoms' volume. So small a cell can't hold a shallow, hydrogen-like state. A state with no unpaired electron is spin-restricted. Each method has its own state of each charge, which is the lowest that it found, except that one with a spread carrier has to be 0.7 eV lower to count, and one with a carrier trapped elsewhere 0.5 eV. Charges that weren't tried can be lower, as the film itself can trap further carriers. A bond is any contact within 0.45 Å of the covalent radii's sum that no third atom bridges at over 80°. Formation energies have the Fermi level at the method's own valence edge, and exchange atoms with hcp Y and fcc Al. They leave out what the glass itself gained, where undoing the defect shows a gain. If the Y held all the change, its formal valence would be the charge plus 3. An atom's spin or share is that in its Voronoi cell.", "charges_tried": ["+1", "0", "−1"], "site": "1 of 6", "place_angstrom": [8.67, 9.6, 6.28], "bonds_of_the_Al_that_was_there_in_r2scan": "N at 1.86, N at 1.88, N at 1.93, N at 2.06 Å", "the_host_cells_atoms_by_number_of_bonds_in_r2scan": {"Al": {"3": 3, "4": 49, "5": 2}, "N": {"3": 2, "4": 51, "5": 1}}, "structure_before_relaxing_made_from_the_r2scan_host": {"lattice_angstrom": [[10.972, -0.127, -0.09], [-0.129, 10.337, -0.141], [-0.092, -0.14, 10.443]], "positions_angstrom": {"Al1": [5.47, 5.63, 4.34], "Al2": [7.01, 1.34, 4.86], "Al3": [6.74, 2.03, 1.72], "Al4": [10.19, 6.32, 4.29], "Al5": [3.84, 8.6, 9.27], "Al6": [10.75, 4.83, 9.37], "Al7": [0.8, 8.57, 9.4], "Al8": [9.38, 4.44, 1.67], "Al9": [1.65, 6.93, 5.14], "Al10": [2.84, 5.23, 2.66], "Al11": [7.05, 6.81, 0.55], "Al12": [7.99, 4.62, 7.83], "Al13": [0.64, 9.15, 3.95], "Al14": [5.4, 4.92, 1.94], "Al15": [9.89, 7.21, 7.39], "Al16": [7.62, 1.52, 7.86], "Al17": [5.3, 0.27, 7.46], "Al18": [8.82, 9.22, 3.79], "Al19": [3.38, 9.88, 4.87], "Al20": [5.1, 5.78, 8.97], "Al21": [0.51, 3.76, 3.93], "Al22": [2.85, 6.71, 0.05], "Al23": [0.71, 2.56, 0.64], "Al24": [5.67, 0.58, 10.02], "Al25": [2.01, 1.23, 3.03], "Al26": [10.78, 9.93, 0.9], "Al27": [3.81, 2.55, 0.87], "Al28": [4.61, 7.52, 6.63], "Al29": [10.83, 4.55, 6.49], "Al30": [7.0, 8.49, 8.48], "Al31": [8.34, 4.03, 4.35], "Al32": [1.98, 2.13, 6.27], "Al33": [9.34, 7.15, -0.18], "Al34": [4.79, 7.89, 2.25], "Al35": [5.08, 0.34, 2.57], "Al36": [6.36, 3.67, 9.68], "Al37": [7.57, 9.3, 1.2], "Al38": [2.52, 3.76, 8.76], "Al39": [2.58, 9.75, 1.14], "Al40": [0.64, 7.19, 1.79], "Al41": [4.37, 2.76, 3.86], "Al42": [7.81, 6.54, 2.83], "Al43": [3.14, 4.66, 5.68], "Al44": [10.6, 0.41, 8.47], "Al45": [9.1, 2.41, 10.29], "Al46": [0.74, 9.64, 6.51], "Al47": [2.26, 6.15, 7.94], "Al48": [7.73, 6.75, 5.73], "Al49": [2.4, 0.83, 9.16], "Al50": [5.85, 8.85, 4.79], "Al51": [9.99, 1.54, 5.62], "Al52": [9.47, 1.6, 2.7], "Al53": [5.18, 3.38, 6.76], "N54": [8.71, 6.1, 1.23], "N55": [3.77, 8.3, 0.71], "N56": [3.51, 0.99, 1.84], "N57": [4.13, 0.13, 9.01], "N58": [1.88, 8.89, 5.3], "N59": [8.19, 7.98, 7.05], "N60": [5.94, 7.04, 5.39], "N61": [6.19, 1.79, 6.59], "N62": [10.28, 0.98, 10.23], "N63": [6.8, 0.02, 8.61], "N64": [6.06, 4.54, 7.99], "N65": [1.33, 0.89, 7.56], "N66": [0.32, 3.02, 5.7], "N67": [9.24, 0.91, 7.22], "N68": [8.5, 4.9, 6.07], "N69": [7.76, 8.08, 10.09], "N70": [6.0, 5.39, 0.2], "N71": [1.4, 10.07, 10.19], "N72": [8.68, 7.36, 4.2], "N73": [1.93, 4.93, 4.28], "N74": [0.96, 4.72, 8.14], "N75": [0.52, 7.38, 3.55], "N76": [1.17, 9.91, 2.4], "N77": [2.24, 7.64, 8.94], "N78": [10.5, 3.85, 0.26], "N79": [7.4, 9.87, 4.85], "N80": [2.93, 1.44, 4.68], "N81": [0.0, 6.48, 6.11], "N82": [4.41, 6.22, 2.89], "N83": [2.27, 2.5, 10.09], "N84": [6.92, 4.95, 3.31], "N85": [10.84, 8.04, 0.34], "N86": [8.68, 2.14, 4.41], "N87": [3.38, 5.31, 9.24], "N88": [8.44, 2.71, 1.56], "N89": [4.63, 9.35, 6.15], "N90": [3.94, 3.73, 2.26], "N91": [9.92, 4.64, 3.47], "N92": [5.26, 7.59, 8.43], "N93": [9.4, 5.9, 8.72], "N94": [4.79, 4.11, 5.09], "N95": [5.9, 1.79, 3.42], "N96": [3.23, 3.27, 7.09], "N97": [8.01, 3.02, 8.94], "N98": [3.1, 6.41, 6.32], "N99": [10.26, 9.9, 5.0], "N100": [9.12, 10.03, 2.12], "N101": [0.51, 2.34, 2.6], "N102": [4.54, 9.26, 3.49], "N103": [6.39, 0.22, 1.23], "N104": [1.79, 5.93, 1.28], "N105": [6.67, 7.82, 2.07], "N106": [5.6, 2.51, 0.18], "N107": [10.71, 8.84, 7.85], "Y108": [8.67, 9.6, 6.28]}}, "gap_in_hse06_ev": 3.72, "gap_in_r2scan_ev": 2.96, "levels": [{"charges": "+1/0", "above_valence_edge_in_hse06_ev": 0.71, "below_conduction_edge_in_hse06_ev": 3.01, "above_valence_edge_in_r2scan_ev": 0.22, "notes_on_hse06": ["Here a carrier lies mainly on the film's atoms beyond the defect's first neighbours at charge +1, in a trap that the film has anyway or that the defect made."]}, {"charges": "0/−1", "above_valence_edge_in_hse06_ev": 3.63, "below_conduction_edge_in_hse06_ev": 0.09, "above_valence_edge_in_r2scan_ev": 2.95, "notes_on_hse06": ["Here a carrier lies mainly on the film's atoms beyond the defect's first neighbours at charge −1, in a trap that the film has anyway or that the defect made."]}], "states_in_hse06": [{"charge": "+1", "unpaired_electrons": 1, "carriers": "some trapped elsewhere in the film", "lowest_of_the_charges_tried_at_fermi_levels": "below 0.71 eV", "formation_energy_in_r2scan_ev": -0.16, "correction_included_in_hse06_ev": 0.37, "bonds_of_the_added_Y": "N at 2.18, N at 2.25, N at 2.27, N at 2.46, N at 2.46, N at 2.59 Å", "atoms_with_most_spin": [{"atom": "N71", "spin": 0.7, "from_the_added_atom_angstrom": 5.2, "bonds": "Al at 1.82, Al at 1.85, Al at 1.88 Å"}], "other_minima": [{"uncorrected_energy_over_this_in_hse06_ev": 0.79, "unpaired_electrons": 1, "carriers": "on or beside the defect"}], "unpaired_electrons_tried_in_either_method": [1], "starts": {"HSE06": 3, "r²SCAN": 9}, "largest_force_ev_per_angstrom": 0.027, "relaxed_positions_of_atoms_that_moved_over_0.15_angstrom": {"Al6": [10.89, 4.84, 9.5], "Al16": [7.68, 1.66, 7.86], "Al26": [10.6, 9.89, 1.04], "Al30": [6.91, 8.32, 8.58], "Al44": [10.73, 0.57, 8.45], "Al48": [7.67, 6.61, 5.79], "Al49": [2.55, 0.9, 9.02], "N59": [8.04, 7.55, 7.3], "N62": [10.46, 0.91, 10.3], "N63": [6.95, -0.06, 8.49], "N67": [9.41, 1.25, 7.34], "N71": [1.61, 10.0, 9.98], "N79": [7.31, 9.88, 4.72], "N93": [9.51, 5.86, 8.84], "N99": [10.32, 10.02, 4.94], "Y108": [8.56, 9.55, 6.59]}}, {"charge": "0", "unpaired_electrons": 0, "lowest_of_the_charges_tried_at_fermi_levels": "above 0.71 eV and below 3.63 eV", "formation_energy_in_r2scan_ev": 0.06, "bonds_of_the_added_Y": "N at 2.18, N at 2.24, N at 2.27, N at 2.44, N at 2.46, N at 2.63 Å", "unpaired_electrons_tried_in_either_method": [0], "starts": {"HSE06": 1, "r²SCAN": 8}, "largest_force_ev_per_angstrom": 0.019, "relaxed_positions_of_atoms_that_moved_over_0.15_angstrom": {"Al6": [10.88, 4.85, 9.49], "Al30": [6.9, 8.33, 8.58], "Al44": [10.71, 0.58, 8.5], "Al48": [7.68, 6.61, 5.79], "N59": [8.04, 7.55, 7.29], "N63": [6.92, -0.05, 8.5], "N67": [9.39, 1.24, 7.33], "N79": [7.31, 9.88, 4.71], "N93": [9.49, 5.85, 8.84], "Y108": [8.57, 9.54, 6.57]}}, {"charge": "−1", "unpaired_electrons": 1, "carriers": "some trapped elsewhere in the film", "lowest_of_the_charges_tried_at_fermi_levels": "above 3.63 eV", "formation_energy_in_r2scan_ev": 3.02, "correction_included_in_hse06_ev": 0.01, "bonds_of_the_added_Y": "N at 2.15, N at 2.22, N at 2.27, N at 2.40, N at 2.48, N at 2.69 Å", "atoms_with_most_spin": [{"atom": "Al29", "spin": 0.32, "from_the_added_atom_angstrom": 5.6, "bonds": "N at 1.88, N at 1.91, N at 1.92 Å"}, {"atom": "Al6", "spin": 0.15, "from_the_added_atom_angstrom": 6.0, "bonds": "N at 1.78, N at 1.80, N at 1.81 Å"}], "unpaired_electrons_tried_in_either_method": [1], "starts": {"HSE06": 2, "r²SCAN": 9}, "largest_force_ev_per_angstrom": 0.015, "relaxed_positions_of_atoms_that_moved_over_0.15_angstrom": {"Al6": [10.64, 4.62, 9.2], "Al15": [9.84, 7.06, 7.42], "Al29": [10.9, 4.39, 6.61], "Al30": [6.92, 8.34, 8.56], "Al44": [10.7, 0.55, 8.49], "Al48": [7.59, 6.64, 5.77], "N59": [8.02, 7.59, 7.25], "N63": [6.91, -0.05, 8.5], "N67": [9.39, 1.2, 7.32], "N68": [8.22, 4.88, 5.98], "N79": [7.31, 9.88, 4.68], "Y108": [8.59, 9.53, 6.52]}}]}